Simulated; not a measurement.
{"formula": "LaMgAu4Zn2", "space_group": "R-3m", "property": "electric field gradients and quadrupole couplings", "method": {"name": "r²SCAN", "program": "dft", "known_error": "These runs use's own PAW data, which differ from the ground state's."}, "notes": ["The gradients are for atoms at rest. Vzz is the tensor's principal value of largest size. A coupling is the size of eQVzz/h, for the isotope's tabulated quadrupole moment Q (Stone, IAEA, INDC(NDS)-0833, 2021). A site's number counts its element's sites in the structure's order.", "Spin–orbit coupling is left out, which can move the gradients at and beside Au. In our tests it moved some heavy elements' by next to nothing, and Bi's in Bi₂Se₃ by over half."], "caution": "Some of these results are doubtful; see the notes after them.", "values": {"sites": {"La": {"Vzz_1e21_V_per_m2": -2.9, "asymmetry": 0.0, "isotope": "139La", "quadrupole_coupling_size_MHz": 14.5, "highest_NQR_line_MHz": 3.1}, "Mg": {"Vzz_1e21_V_per_m2": 0.35, "asymmetry": 0.0, "isotope": "25Mg", "quadrupole_coupling_size_MHz": 1.7, "highest_NQR_line_MHz": 0.51}, "Au1": {"Vzz_1e21_V_per_m2": 4.12, "asymmetry": 0.0, "Vzz_axis": "along c (towards a neighbouring Zn)", "isotope": "197Au", "quadrupole_coupling_size_MHz": 54.5, "highest_NQR_line_MHz": 27.3}, "Au2": {"Vzz_1e21_V_per_m2": 10.0, "asymmetry": 0.0, "Vzz_axis": "along c (towards a neighbouring Mg)", "isotope": "197Au", "quadrupole_coupling_size_MHz": 132, "highest_NQR_line_MHz": 66.2}, "Zn": {"Vzz_1e21_V_per_m2": 3.49, "asymmetry": 0.0, "isotope": "67Zn", "quadrupole_coupling_size_MHz": 10.3, "highest_NQR_line_MHz": 3.09}}}, "structure": {"cell": {"a": 4.48, "c": 26.968}, "sites": [["La", "3a", 0, 0, 0], ["Mg", "3b", 0, 0, 0.5], ["Au", "6c", 0, 0, 0.1286], ["Au", "6c", 0, 0, 0.3993], ["Zn", "6c", 0, 0, 0.2373]], "relaxed_in": "r²SCAN", "starting_structure": "a calculated one from the Alexandria database"}, "ground_state": {"method": "r²SCAN", "program": "dft", "energy_above_hull_meV_per_atom": 60, "magnetic_order": "none"}, "notes_on_the_results": {"notes": ["At Au1, a coarser mesh of k-points changes the gradient by 7%.", "By Löwdin's projections in the DFT code, Au1's d orbitals hold 9.80 electrons, and dxy + dx²−y² − (dxz + dyz)/2 − dz² is −0.01, with z along the axis of Vzz; Au2's d orbitals hold 9.69 electrons, and dxy + dx²−y² − (dxz + dyz)/2 − dz² is −0.01, with z along the axis of Vzz. These counts move charge from anions to cations, so they compare only between sites with like neighbours, and to about 0.03 electron. A positive imbalance makes Vzz more positive, but uneven p orbitals, which aren't counted, often outweigh it.", "The gradient at Au1 and Au2 is less sure than the known error says. Those of linear gold(I) were 11 to 38% too small, and those of square-planar gold(III) up to 1.9 mm/s off, most of all where the measured one is near zero.", "At La, Mg and Zn, a coarser mesh of k-points may change the gradient by up to a quarter, or by 0.04 × 10²¹ V/m² where it is small."]}, "run_times": {"this_property": ["r²SCAN single point with electric field gradients (8 atoms, 2,700 k-points): 47 s on 4 vCPUs (Intel Xeon).", "r²SCAN single point with electric field gradients on a coarser k-mesh as a check (8 atoms, 1,372 k-points): 34 s on 4 vCPUs (Intel Xeon).", "r²SCAN single point (8 atoms, 722 k-points): 36 s on 4 vCPUs (AMD EPYC).", "Together these used 7.8 vCPU-minutes."]}}